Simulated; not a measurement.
{"material": "amorphous Si₀.₈La₀.₂O₁.₉ on monolayer MoTe₂", "family": "amorphous insulators on monolayer channels", "design": {"channel": "MoTe2", "host": "Si", "guest": "La", "share": 0.2, "nitrogen": 0}, "what": "one periodic stack of amorphous Si₀.₈La₀.₂O₁.₉ and monolayer MoTe₂, with two interfaces", "formula": "La10Mo12H8O99Si40Te24", "method": "A stack is periodic, with one perfect trigonal prismatic sheet of 12 formula units between the two faces of a film of the insulator. The film was melted and quenched alone by the learned potential PET-MAD, with every mass set to 25 u, and four hydrogens on each face, which extra anions balance (two H₂O in an oxide). Restraints kept it within 21 Å, the anions apart, and each hydrogen on an anion near its face. That potential, with D3's dispersion, laid the sheet on the film and set the stack's height. Then r²SCAN+rVV10 relaxed its atoms for up to about eight steps at Γ, and r²SCAN at one other k-point lined up the sheet and the film's middle by the potentials at their atoms. The insulator's edges are medians over 6 cells of the glass alone, which PET-MAD quenched and r²SCAN relaxed. They are from PBE0 with 1/ε∞ of exact exchange, in one snapshot of PET-MAD's zero-point and 300 K vibrations. The sheet is cut from the 2H crystal, as r²SCAN+rVV10 relaxes that. Its edges are the free sheet's in HSE06, each moved as spin–orbit coupling moves r²SCAN's. The code is our DFT code, but for the crystal, the spin–orbit shifts and the glass's ε∞, which are VASP's.", "check_against_measurements": {"summary": "This method failed its check, against 20 barriers for holes by photoemission on MoS₂ and WS₂ of one or more layers. A change of insulator was 1.31 eV off (root mean square), where 0.5 was allowed and predicting no change gives 1.28. The values were 1.0 eV off, and the worst, one each of TiO₂ and ZnO, 2.5 eV. Three changes of channel on silica were 0.95 eV off, against 0.57. Six conduction edges by internal photoemission were from 0.4 eV too low to 1.4 eV too high. These figures are from before hydrogen was tethered to the anions in the melt. The channel's gap, which the barrier for electrons subtracts, is unchecked, as are the density, the permittivity and the bonds.", "properties": {}}, "caveats": ["The barriers rest on the dipoles of the film's faces, which the potential and the assumed amount of hydrogen set, and the standard errors leave that out. The potential feels no long-range field, and nothing keeps a film unpolarised. So a stack's barriers are for the film's middle, between faces whose own can differ by 2 eV. An insulator that is grown on a sheet may meet it quite differently, and its screening of the sheet's gap isn't included.", "A stack has a gap if r²SCAN gives it over 0.3 eV at its one k-point. The others are averaged in, and the mean is unsound if they are the majority.", "By our own rule, a cell is partly crystallised if its cations' strongest Bragg peak is over half a perfect crystal's. Glassy ones have 0.15 to 0.4 of it, and some lie between.", "The hybrid's gaps of these glasses can miss those of real films by about 2 eV either way. Silica's is 9.9 eV against a measured 8.9 (Afanas'ev and Stesmans, 2000).", "The quick quench leaves defects in some films, such as molecules of water, or silicon with under four anions."], "against_photoemission": "This very pair wasn't compared. In the check's SiO₂ on multilayer MoTe₂, the insulator's conduction edge over the channel's valence edge is 0.28 eV below one group's measured value. This design may miss by another amount.", "this_stack": {"electron_barrier_ev": 2.607, "hole_barrier_ev": 4.191, "r2scan_gap_at_one_k_point_ev": 1.527}, "mean_of_all_stacks": {"electron_barrier_ev": 2.299, "hole_barrier_ev": 4.497, "percent_with_a_gap": 100.0}, "partly_crystallised": false, "strongest_bragg_peak_of_the_cations": 0.18, "closest_pair_across_without_hydrogen": {"atoms": "Te–O", "angstrom": 3.33}, "hydrogens_on_no_anion": 0, "oxygens_with_two_or_more_hydrogens": 0, "silicons_with_under_four_anions": 0, "quench_ps": 14.4, "structure_from_learned_potential": {"lattice_angstrom": [[12.271, 0.0, 0.0], [-6.135, 10.627, 0.0], [0.0, 0.0, 28.924]], "sites_fractional": [["Mo", 0.1647, 0.6467, 0.0587], ["Te", 0.832, 0.3107, 0.9989], ["Te", 0.8306, 0.3127, 0.1213], ["Mo", 0.3308, 0.9801, 0.0576], ["Te", 0.9973, 0.6457, 0.9968], ["Te", 0.9984, 0.6472, 0.1209], ["Mo", 0.1642, 0.1466, 0.0585], ["Te", 0.8303, 0.8133, 0.9967], ["Te", 0.8317, 0.8136, 0.1207], ["Mo", 0.3317, 0.4808, 0.0588], ["Te", 0.9969, 0.1468, 0.9966], ["Te", 0.9983, 0.146, 0.1211], ["Mo", 0.4978, 0.8138, 0.0584], ["Te", 0.1649, 0.4798, 0.9969], ["Te", 0.166, 0.4816, 0.1212], ["Mo", 0.4983, 0.3134, 0.0588], ["Te", 0.1634, 0.9798, 0.9961], ["Te", 0.1652, 0.9802, 0.1203], ["Mo", 0.6642, 0.6466, 0.0589], ["Te", 0.3319, 0.3138, 0.9968], ["Te", 0.3309, 0.3129, 0.1206], ["Mo", 0.8305, 0.9804, 0.0589], ["Te", 0.4978, 0.6467, 0.9965], ["Te", 0.4976, 0.6475, 0.1207], ["Mo", 0.663, 0.1446, 0.0591], ["Te", 0.331, 0.8124, 0.9959], ["Te", 0.3313, 0.8148, 0.12], ["Mo", 0.8311, 0.48, 0.0594], ["Te", 0.4989, 0.1473, 0.9962], ["Te", 0.4958, 0.1445, 0.1201], ["Mo", 0.998, 0.8132, 0.0586], ["Te", 0.6645, 0.48, 0.9972], ["Te", 0.6646, 0.4801, 0.1211], ["Mo", 0.9998, 0.3138, 0.0598], ["Te", 0.6639, 0.9795, 0.9961], ["Te", 0.6637, 0.9792, 0.121], ["O", 0.3078, 0.7407, 0.6822], ["Si", 0.7391, 0.0635, 0.6488], ["O", 0.8042, 0.4938, 0.8205], ["O", 0.4657, 0.2623, 0.5714], ["Si", 0.3868, 0.1355, 0.7418], ["O", 0.8898, 0.6431, 0.6784], ["O", 0.8388, 0.0369, 0.3331], ["O", 0.1328, 0.5009, 0.6932], ["O", 0.5677, 0.0176, 0.4573], ["Si", 0.5631, 0.2666, 0.2754], ["Si", 0.1933, 0.6414, 0.7169], ["O", 0.036, 0.8785, 0.7061], ["Si", 0.0586, 0.8319, 0.5066], ["O", 0.2103, 0.4408, 0.4393], ["Si", 0.9837, 0.8624, 0.4137], ["La", 0.0275, 0.2415, 0.7481], ["Si", 0.7381, 0.2692, 0.342], ["O", 0.2589, 0.6443, 0.7647], ["Si", 0.6937, 0.9981, 0.4538], ["O", 0.4255, 0.5722, 0.4027], ["O", 0.4106, 0.0354, 0.3858], ["O", 0.4557, 0.1589, 0.476], ["Si", 0.9099, 0.9585, 0.3407], ["Si", 0.7385, 0.6635, 0.3322], ["O", 0.4105, 0.1491, 0.7979], ["O", 0.1852, 0.1949, 0.4755], ["O", 0.6623, 0.1125, 0.3496], ["O", 0.5625, 0.2735, 0.2195], ["O", 0.0081, 0.1717, 0.5383], ["O", 0.9651, 0.8599, 0.5345], ["O", 0.2968, 0.5885, 0.5104], ["O", 0.629, 0.8591, 0.4317], ["O", 0.6626, 0.4378, 0.6506], ["O", 0.6517, 0.194, 0.5209], ["O", 0.8483, 0.4104, 0.6876], ["Si", 0.3391, 0.4369, 0.4296], ["O", 0.2925, 0.5981, 0.8517], ["O", 0.8751, 0.2735, 0.3469], ["O", 0.4918, 0.8322, 0.8919], ["Si", 0.1121, 0.9345, 0.3215], ["O", 0.2524, 0.0507, 0.3331], ["O", 0.6693, 0.4865, 0.438], ["O", 0.836, 0.1434, 0.7794], ["O", 0.1988, 0.1377, 0.5599], ["Si", 0.3237, 0.1717, 0.5879], ["O", 0.2395, 0.3648, 0.5438], ["O", 0.2989, 0.8118, 0.5961], ["O", 0.6709, 0.7338, 0.6102], ["La", 0.6229, 0.3773, 0.513], ["O", 0.6906, 0.0389, 0.8556], ["O", 0.1962, 0.8879, 0.5307], ["O", 0.4383, 0.5229, 0.3103], ["Si", 0.756, 0.3768, 0.856], ["O", 0.099, 0.6967, 0.7204], ["O", 0.704, 0.3051, 0.2925], ["O", 0.8421, 0.4371, 0.5102], ["Si", 0.5257, 0.488, 0.2788], ["Si", 0.1415, 0.4544, 0.6405], ["Si", 0.2085, 0.5617, 0.4639], ["O", 0.7828, 0.07, 0.5965], ["La", 0.5478, 0.2177, 0.648], ["La", 0.2893, 0.131, 0.4289], ["O", 0.3972, 0.5371, 0.7842], ["O", 0.9575, 0.9749, 0.3946], ["O", 0.418, 0.4737, 0.4807], ["Si", 0.0935, 0.0258, 0.7221], ["O", 0.9163, 0.6967, 0.7677], ["O", 0.4731, 0.2708, 0.7177], ["Si", 0.6122, 0.6581, 0.5607], ["O", 0.8173, 0.2895, 0.8447], ["O", 0.4758, 0.0322, 0.861], ["O", 0.3423, 0.3258, 0.4035], ["O", 0.768, 0.0366, 0.5016], ["O", 0.143, 0.4075, 0.794], ["Si", 0.3759, 0.0314, 0.3328], ["La", 0.507, 0.9157, 0.7272], ["O", 0.3234, 0.0385, 0.6004], ["Si", 0.3511, 0.4987, 0.5268], ["La", 0.4871, 0.4813, 0.7304], ["O", 0.2419, 0.7481, 0.2362], ["Si", 0.9524, 0.5426, 0.4787], ["O", 0.4251, 0.0411, 0.7171], ["O", 0.2735, 0.335, 0.713], ["O", 0.7182, 0.3492, 0.3815], ["O", 0.705, 0.9208, 0.6691], ["Si", 0.2117, 0.7822, 0.2867], ["Si", 0.3374, 0.728, 0.6271], ["O", 0.0337, 0.0042, 0.3082], ["O", 0.0087, 0.6848, 0.4973], ["La", 0.4284, 0.8444, 0.3973], ["Si", 0.485, 0.6269, 0.3517], ["Si", 0.5229, 0.1532, 0.8271], ["Si", 0.8648, 0.3245, 0.6485], ["Si", 0.7711, 0.4927, 0.4013], ["Si", 0.7844, 0.5751, 0.7821], ["O", 0.0968, 0.1149, 0.6771], ["O", 0.672, 0.6052, 0.7952], ["O", 0.4875, 0.7835, 0.6265], ["O", 0.1553, 0.6595, 0.3195], ["Si", 0.1526, 0.2172, 0.5266], ["La", 0.8553, 0.2485, 0.5394], ["Si", 0.7505, 0.1533, 0.8174], ["O", 0.3192, 0.2355, 0.6373], ["O", 0.4741, 0.7461, 0.3404], ["O", 0.6717, 0.6016, 0.283], ["O", 0.7192, 0.4919, 0.7362], ["O", 0.5161, 0.3587, 0.2964], ["O", 0.3349, 0.8879, 0.3155], ["O", 0.2489, 0.5791, 0.6144], ["Si", 0.6049, 0.7735, 0.6513], ["O", 0.5532, 0.6802, 0.6938], ["La", 0.6519, 0.6754, 0.4533], ["Si", 0.2179, 0.2557, 0.6669], ["O", 0.6254, 0.1471, 0.7915], ["Si", 0.272, 0.5385, 0.7987], ["O", 0.9062, 0.536, 0.4253], ["O", 0.6026, 0.2875, 0.8543], ["O", 0.09, 0.9086, 0.4552], ["O", 0.8049, 0.4478, 0.9051], ["O", 0.2383, 0.0765, 0.7349], ["O", 0.6636, 0.5731, 0.5385], ["O", 0.7981, 0.1007, 0.4173], ["O", 0.7931, 0.5816, 0.3555], ["La", 0.8505, 0.9502, 0.5537], ["O", 0.7594, 0.2836, 0.6097], ["O", 0.4381, 0.9794, 0.5341], ["O", 0.1631, 0.3356, 0.6389], ["O", 0.2646, 0.6882, 0.4346], ["O", 0.4711, 0.1268, 0.2948], ["O", 0.4586, 0.5705, 0.5656], ["Si", 0.7788, 0.4964, 0.6844], ["Si", 0.7993, 0.1234, 0.3628], ["O", 0.0209, 0.0547, 0.7608], ["Si", 0.9891, 0.7338, 0.7177], ["O", 0.655, 0.7734, 0.5245], ["O", 0.5028, 0.8797, 0.8012], ["O", 0.058, 0.849, 0.3683], ["O", 0.8541, 0.7495, 0.4306], ["O", 0.6143, 0.0666, 0.6637], ["O", 0.6282, 0.6561, 0.3654], ["O", 0.8298, 0.812, 0.3255], ["O", 0.122, 0.8462, 0.282], ["O", 0.9997, 0.4009, 0.6199], ["Si", 0.3125, 0.928, 0.5649], ["Si", 0.5376, 0.9396, 0.8521], ["O", 0.4818, 0.4638, 0.2249], ["Si", 0.5258, 0.0875, 0.4965], ["O", 0.0633, 0.5056, 0.4803], ["O", 0.8583, 0.1979, 0.6733], ["H", 0.2702, 0.8097, 0.2119], ["H", 0.4872, 0.533, 0.2073], ["H", 0.1042, 0.5767, 0.307], ["H", 0.5275, 0.3234, 0.2079], ["H", 0.2142, 0.5698, 0.8677], ["H", 0.4274, 0.7498, 0.8806], ["H", 0.818, 0.3989, 0.9283], ["H", 0.669, 0.6486, 0.8224]]}, "structure_after_r2scan": {"lattice_angstrom": [[12.271, 0.0, 0.0], [-6.135, 10.627, 0.0], [0.0, 0.0, 28.924]], "sites_fractional": [["Mo", 0.1406, 0.6101, 0.06], ["Te", 0.8106, 0.2777, 0.0008], ["Te", 0.8099, 0.2798, 0.1211], ["Mo", 0.3098, 0.95, 0.0592], ["Te", 0.9781, 0.6147, 0.9973], ["Te", 0.9772, 0.6139, 0.1227], ["Mo", 0.1408, 0.1104, 0.0598], ["Te", 0.8111, 0.7817, 0.9984], ["Te", 0.8104, 0.7805, 0.121], ["Mo", 0.31, 0.4493, 0.0596], ["Te", 0.9773, 0.1136, 0.9973], ["Te", 0.9775, 0.113, 0.123], ["Mo", 0.4805, 0.7815, 0.0595], ["Te", 0.1433, 0.4466, 0.9972], ["Te", 0.1446, 0.447, 0.1229], ["Mo", 0.4797, 0.2796, 0.0597], ["Te", 0.1431, 0.947, 0.9968], ["Te", 0.144, 0.9469, 0.1225], ["Mo", 0.6414, 0.6124, 0.0592], ["Te", 0.3103, 0.2798, 0.9985], ["Te", 0.3104, 0.2799, 0.1209], ["Mo", 0.8103, 0.9503, 0.0601], ["Te", 0.4766, 0.6142, 0.9967], ["Te", 0.4771, 0.6145, 0.1214], ["Mo", 0.6387, 0.1084, 0.0602], ["Te", 0.3098, 0.7797, 0.9983], ["Te", 0.3103, 0.7813, 0.1202], ["Mo", 0.8113, 0.4507, 0.0597], ["Te", 0.4773, 0.1135, 0.9966], ["Te", 0.475, 0.1119, 0.1223], ["Mo", 0.9801, 0.7807, 0.0599], ["Te", 0.6436, 0.4472, 0.9971], ["Te", 0.6448, 0.449, 0.1212], ["Mo", 0.9817, 0.2799, 0.0605], ["Te", 0.6441, 0.9472, 0.9969], ["Te", 0.6434, 0.9466, 0.1229], ["O", 0.3166, 0.7496, 0.6836], ["Si", 0.7467, 0.0757, 0.6471], ["O", 0.8125, 0.5086, 0.8247], ["O", 0.4653, 0.269, 0.5708], ["Si", 0.3921, 0.1465, 0.7409], ["O", 0.8926, 0.6529, 0.6796], ["O", 0.8519, 0.0508, 0.3325], ["O", 0.1382, 0.5109, 0.6936], ["O", 0.5653, 0.0222, 0.4554], ["Si", 0.5785, 0.2824, 0.2745], ["Si", 0.1985, 0.6517, 0.7175], ["O", 0.0387, 0.8882, 0.7066], ["Si", 0.06, 0.8365, 0.5062], ["O", 0.2124, 0.4466, 0.4402], ["Si", 0.9926, 0.8726, 0.413], ["La", 0.0336, 0.2493, 0.7501], ["Si", 0.7482, 0.2808, 0.3405], ["O", 0.256, 0.6507, 0.7666], ["Si", 0.691, 0.0027, 0.4523], ["O", 0.4259, 0.5815, 0.4016], ["O", 0.4083, 0.0332, 0.3828], ["O", 0.4546, 0.164, 0.474], ["Si", 0.9202, 0.9695, 0.3403], ["Si", 0.743, 0.6735, 0.3321], ["O", 0.4129, 0.156, 0.7971], ["O", 0.194, 0.2011, 0.4754], ["O", 0.6721, 0.124, 0.3463], ["O", 0.5731, 0.2828, 0.2189], ["O", 0.0129, 0.1809, 0.5358], ["O", 0.9627, 0.8638, 0.532], ["O", 0.2917, 0.5887, 0.5131], ["O", 0.6277, 0.8629, 0.431], ["O", 0.6668, 0.4485, 0.6528], ["O", 0.6502, 0.1996, 0.5193], ["O", 0.8546, 0.42, 0.6868], ["Si", 0.343, 0.4472, 0.4296], ["O", 0.2979, 0.606, 0.8526], ["O", 0.8847, 0.2856, 0.3485], ["O", 0.4982, 0.8417, 0.8914], ["Si", 0.1196, 0.9392, 0.3196], ["O", 0.2612, 0.0574, 0.3273], ["O", 0.673, 0.4941, 0.4369], ["O", 0.829, 0.1395, 0.7729], ["O", 0.1976, 0.1398, 0.5604], ["Si", 0.3241, 0.1767, 0.5881], ["O", 0.2493, 0.3684, 0.5444], ["O", 0.3059, 0.8212, 0.5973], ["O", 0.6781, 0.745, 0.609], ["La", 0.621, 0.383, 0.5118], ["O", 0.6939, 0.0475, 0.8522], ["O", 0.1929, 0.8887, 0.5332], ["O", 0.443, 0.529, 0.3098], ["Si", 0.7643, 0.3811, 0.8548], ["O", 0.1056, 0.7089, 0.7191], ["O", 0.7209, 0.3219, 0.2908], ["O", 0.839, 0.4426, 0.5085], ["Si", 0.5334, 0.4989, 0.2779], ["Si", 0.1477, 0.4649, 0.641], ["Si", 0.2067, 0.5642, 0.4661], ["O", 0.7881, 0.0817, 0.5945], ["La", 0.5526, 0.2288, 0.6482], ["La", 0.293, 0.139, 0.4253], ["O", 0.4009, 0.5497, 0.7832], ["O", 0.972, 0.9888, 0.3938], ["O", 0.4232, 0.4869, 0.4804], ["Si", 0.0983, 0.0353, 0.7229], ["O", 0.9246, 0.7057, 0.7688], ["O", 0.4777, 0.283, 0.7176], ["Si", 0.6167, 0.6671, 0.56], ["O", 0.8238, 0.2967, 0.8365], ["O", 0.4797, 0.0397, 0.8598], ["O", 0.3495, 0.3378, 0.4035], ["O", 0.7662, 0.0429, 0.5001], ["O", 0.1474, 0.4148, 0.7956], ["Si", 0.386, 0.0401, 0.3289], ["La", 0.5203, 0.9344, 0.7279], ["O", 0.3263, 0.0451, 0.6005], ["Si", 0.355, 0.5054, 0.5277], ["La", 0.4935, 0.493, 0.7312], ["O", 0.2248, 0.7129, 0.2439], ["Si", 0.9523, 0.5473, 0.4778], ["O", 0.4333, 0.0555, 0.7151], ["O", 0.2788, 0.3452, 0.7133], ["O", 0.7212, 0.3563, 0.38], ["O", 0.7144, 0.9335, 0.6673], ["Si", 0.2194, 0.7847, 0.2894], ["Si", 0.3453, 0.7381, 0.6284], ["O", 0.0399, 0.0078, 0.3063], ["O", 0.0097, 0.6895, 0.4962], ["La", 0.4194, 0.8401, 0.3957], ["Si", 0.4881, 0.6338, 0.3506], ["Si", 0.5263, 0.1596, 0.8256], ["Si", 0.8717, 0.3367, 0.6468], ["Si", 0.7741, 0.4995, 0.4], ["Si", 0.7928, 0.5849, 0.784], ["O", 0.0989, 0.1259, 0.6788], ["O", 0.6805, 0.6166, 0.7952], ["O", 0.4954, 0.7941, 0.6268], ["O", 0.1859, 0.6951, 0.3348], ["Si", 0.1578, 0.2225, 0.526], ["La", 0.8558, 0.2561, 0.5371], ["Si", 0.7511, 0.1569, 0.8123], ["O", 0.3198, 0.2406, 0.6375], ["O", 0.4775, 0.7531, 0.3388], ["O", 0.6777, 0.6165, 0.2824], ["O", 0.7294, 0.4968, 0.7389], ["O", 0.5322, 0.3742, 0.2962], ["O", 0.3531, 0.9047, 0.3062], ["O", 0.2576, 0.5892, 0.6155], ["Si", 0.6139, 0.7852, 0.6507], ["O", 0.5651, 0.6919, 0.6931], ["La", 0.657, 0.6846, 0.4522], ["Si", 0.2217, 0.265, 0.6675], ["O", 0.6233, 0.1491, 0.7881], ["Si", 0.2753, 0.548, 0.7995], ["O", 0.9097, 0.5418, 0.4239], ["O", 0.6107, 0.2942, 0.8518], ["O", 0.0966, 0.9146, 0.4552], ["O", 0.8135, 0.4339, 0.906], ["O", 0.2439, 0.0855, 0.7334], ["O", 0.6655, 0.5802, 0.5375], ["O", 0.797, 0.1041, 0.416], ["O", 0.7974, 0.5905, 0.3548], ["La", 0.8533, 0.959, 0.5519], ["O", 0.7661, 0.2968, 0.6081], ["O", 0.4359, 0.9845, 0.5324], ["O", 0.1679, 0.3452, 0.6391], ["O", 0.2618, 0.6918, 0.4379], ["O", 0.4896, 0.1455, 0.2962], ["O", 0.4633, 0.5802, 0.566], ["Si", 0.7846, 0.5057, 0.686], ["Si", 0.8066, 0.1334, 0.3618], ["O", 0.0301, 0.065, 0.7631], ["Si", 0.9941, 0.7438, 0.7183], ["O", 0.6582, 0.7814, 0.5234], ["O", 0.5028, 0.8841, 0.8006], ["O", 0.0705, 0.8616, 0.3684], ["O", 0.8605, 0.7615, 0.4287], ["O", 0.6222, 0.0791, 0.6621], ["O", 0.6308, 0.6628, 0.3651], ["O", 0.8355, 0.8221, 0.3272], ["O", 0.1244, 0.8421, 0.2828], ["O", 0.0076, 0.4145, 0.6191], ["Si", 0.314, 0.9336, 0.5653], ["Si", 0.5406, 0.9466, 0.8512], ["O", 0.488, 0.47, 0.2246], ["Si", 0.5244, 0.0924, 0.4949], ["O", 0.0595, 0.5049, 0.481], ["O", 0.8658, 0.2098, 0.6709], ["H", 0.2516, 0.7541, 0.2142], ["H", 0.4828, 0.5323, 0.2058], ["H", 0.1206, 0.6085, 0.3359], ["H", 0.5399, 0.3329, 0.2059], ["H", 0.2215, 0.5735, 0.8702], ["H", 0.4338, 0.7584, 0.8809], ["H", 0.8161, 0.3747, 0.9276], ["H", 0.6775, 0.6628, 0.8215]]}, "definitions": "The barrier for holes is the channel's valence edge less the insulator's, and that for electrons is the insulator's conduction edge less the channel's. By our own rule, the glass's valence edge passes over one filled level for every 20 anions, which in oxides usually puts it 0.2 to 0.7 eV under the highest, and with nitrogen can put it further. Its conduction edge passes over up to as many empty levels that are spread over fewer than ten atoms.", "run_times": ["r²SCAN and HSE06 on the channel in our DFT code, 2 runs (3 to 12 atoms): 17 to 235 s each on 16 vCPUs (AMD EPYC, Intel Xeon).", "melt, quench and vibrations of the glass with PET-MAD, 6 runs (116 atoms): 2,178 to 2,872 s each on 4 vCPUs (AMD EPYC).", "r²SCAN relaxation of the glass in our DFT code, 6 runs (116 atoms): 149 to 492 s each on 16 vCPUs (AMD EPYC).", "levels of the glass in our DFT code, once with HSE06 and twice with dielectric-dependent PBE0, 6 runs (116 atoms): 288 to 485 s each on 16 vCPUs (AMD EPYC, Intel Xeon).", "melt and quench of the film with PET-MAD, 16 runs (157 atoms): 2,256 to 3,420 s each on 4 vCPUs (AMD EPYC).", "relaxation of the sheet on the film with PET-MAD and D3, 16 runs (193 atoms): 603 to 2,028 s each on 4 vCPUs (AMD EPYC).", "r²SCAN+rVV10 relaxation of the stack in our DFT code, 16 runs (193 atoms): 109 to 345 s each on 16 vCPUs (AMD EPYC, Intel Xeon)."]}